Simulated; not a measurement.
{"formula": "C20H18S2", "space_group": "Cmc2_1", "property": "electric field gradients and quadrupole couplings", "method": {"name": "r²SCAN+rVV10", "program": "dft", "known_error": "In our tests on 74 crystals, 83 quadrupole couplings of various elements lay typically 10% from the measured ones, and within 25% four times in five, though small ones can be far off."}, "notes": ["The gradients are for atoms at rest. Vzz is the tensor's principal value of largest size. A coupling is the size of eQVzz/h, for the isotope's tabulated quadrupole moment Q (Stone, IAEA, INDC(NDS)-0833, 2021). A site's number counts its element's sites in the structure's order.", "Our tests had no ²H. Where water or a CH₃, NH₃ or NH₄ group turns, a measured coupling is an average, and can be far smaller.", "The remaining notes are on the crystal's structure and ground state.", "In a crystal of molecules, the gap in r²SCAN+rVV10 was typically 35 to 45% narrower than by G₀W₀ in our tests."], "values": {"sites": {"C1": {"Vzz_1e21_V_per_m2": 2.75, "asymmetry": 0.04}, "C2": {"Vzz_1e21_V_per_m2": 3.12, "asymmetry": 0.05}, "C3": {"Vzz_1e21_V_per_m2": 2.82, "asymmetry": 0.19}, "C4": {"Vzz_1e21_V_per_m2": 2.45, "asymmetry": 0.66}, "C5": {"Vzz_1e21_V_per_m2": 2.57, "asymmetry": 0.37}, "C6": {"Vzz_1e21_V_per_m2": -2.59, "asymmetry": 0.51}, "C7": {"Vzz_1e21_V_per_m2": 2.44, "asymmetry": 0.23}, "C8": {"Vzz_1e21_V_per_m2": 2.35, "asymmetry": 0.23}, "C9": {"Vzz_1e21_V_per_m2": 3.11, "asymmetry": 0.12}, "C10": {"Vzz_1e21_V_per_m2": 3.14, "asymmetry": 0.11}, "C11": {"Vzz_1e21_V_per_m2": 2.66, "asymmetry": 0.12}, "H1": {"Vzz_1e21_V_per_m2": 2.82, "asymmetry": 0.08, "isotope": "2H", "quadrupole_coupling_size_MHz": 0.195, "highest_NQR_line_MHz": 0.15}, "H2": {"Vzz_1e21_V_per_m2": 2.84, "asymmetry": 0.06, "isotope": "2H", "quadrupole_coupling_size_MHz": 0.197, "highest_NQR_line_MHz": 0.15}, "H3": {"Vzz_1e21_V_per_m2": 2.89, "asymmetry": 0.07, "isotope": "2H", "quadrupole_coupling_size_MHz": 0.199, "highest_NQR_line_MHz": 0.153}, "H4": {"Vzz_1e21_V_per_m2": 2.73, "asymmetry": 0.01, "isotope": "2H", "quadrupole_coupling_size_MHz": 0.188, "highest_NQR_line_MHz": 0.142}, "H5": {"Vzz_1e21_V_per_m2": 2.71, "asymmetry": 0.02, "isotope": "2H", "quadrupole_coupling_size_MHz": 0.187, "highest_NQR_line_MHz": 0.142}, "H6": {"Vzz_1e21_V_per_m2": 2.77, "asymmetry": 0.08, "isotope": "2H", "quadrupole_coupling_size_MHz": 0.192, "highest_NQR_line_MHz": 0.147}, "H7": {"Vzz_1e21_V_per_m2": 2.87, "asymmetry": 0.08, "isotope": "2H", "quadrupole_coupling_size_MHz": 0.199, "highest_NQR_line_MHz": 0.153}, "H8": {"Vzz_1e21_V_per_m2": 2.86, "asymmetry": 0.06, "isotope": "2H", "quadrupole_coupling_size_MHz": 0.197, "highest_NQR_line_MHz": 0.151}, "H9": {"Vzz_1e21_V_per_m2": 2.88, "asymmetry": 0.05, "isotope": "2H", "quadrupole_coupling_size_MHz": 0.199, "highest_NQR_line_MHz": 0.152}, "H10": {"Vzz_1e21_V_per_m2": 2.87, "asymmetry": 0.06, "isotope": "2H", "quadrupole_coupling_size_MHz": 0.198, "highest_NQR_line_MHz": 0.152}, "S": {"Vzz_1e21_V_per_m2": -23.5, "asymmetry": 0.77, "Vzz_axis": "at 89° to its shortest bond (to C)", "isotope": "33S", "quadrupole_coupling_size_MHz": 39.4, "highest_NQR_line_MHz": 21.5}}}, "structure": {"cell": {"a": 31.574, "b": 7.394, "c": 6.751}, "sites": [["C", "4a", 0, 0.1332, 0], ["C", "4a", 0, 0.3296, 0.3521], ["C", "8b", 0.038, 0.281, 0.2634], ["C", "8b", 0.0383, 0.1822, 0.0874], ["C", "8b", 0.0796, 0.1356, 0.9894], ["C", "8b", 0.1368, 0.252, 0.6945], ["C", "8b", 0.1509, 0.3692, 0.5449], ["C", "8b", 0.1646, 0.1228, 0.7716], ["C", "8b", 0.1923, 0.359, 0.4763], ["C", "8b", 0.206, 0.1143, 0.7011], ["C", "8b", 0.2202, 0.2324, 0.5556], ["H", "4a", 0, 0.0578, 0.862], ["H", "4a", 0, 0.4055, 0.4897], ["H", "8b", 0.0678, 0.3209, 0.3307], ["H", "8b", 0.0803, -0.0058, 0.943], ["H", "8b", 0.1063, 0.1622, 0.0883], ["H", "8b", 0.1294, 0.4697, 0.4843], ["H", "8b", 0.1546, 0.0287, 0.8854], ["H", "8b", 0.2024, 0.4513, 0.3606], ["H", "8b", 0.2271, 0.0125, 0.7612], ["H", "8b", 0.2527, 0.2255, 0.5037], ["S", "8b", 0.0842, 0.2813, 0.773]], "relaxed_in": "r²SCAN+rVV10", "starting_structure": "a measured one from the Crystallography Open Database"}, "ground_state": {"method": "r²SCAN+rVV10", "program": "dft", "energy_above_hull_meV_per_atom": 143, "magnetic_order": "none"}, "notes_on_the_results": {"notes": ["By Löwdin's projections, S's p orbital along the axis of Vzz holds 1.82 electrons, and the two across it 1.14 each on average. These counts move charge from anions to cations, so they compare only between sites with like neighbours, and to about 0.03 electron. In our tests such counts followed large changes of a gradient, but not always those of about 10%.", "The remaining notes are on the crystal's structure and ground state.", "Its volume ends 5% smaller than in the measured structure from which it began. The calculation leaves out thermal and zero-point expansion."]}, "run_times": {"this_property": ["r²SCAN+rVV10 single point with electric field gradients (80 atoms, 60 k-points): 74 s on 16 vCPUs (Intel Xeon).", "r²SCAN+rVV10 single point (80 atoms, 60 k-points): 74 s on 16 vCPUs (Intel Xeon).", "Together these used 39 vCPU-minutes."]}}